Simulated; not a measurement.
{"property": "binding of a point defect to a dislocation", "host": "GaP", "host_structure": "zinc-blende", "dislocation": "90° Shockley partial", "burgers_vector": "1/6⟨112⟩, 2.23 Å long", "line": "⟨110⟩", "glide_plane": "{111}", "core": "P core", "form": "glide set, with the double-period reconstruction", "defect": "Cu in place of Ga", "series": ["Substitutes for Ga, and its vacancy, at the 90° Shockley partial (P core; double period) in GaP, by defect", "Cu in place of Ga at the dislocations of GaP, by dislocation"], "definition": "The defect's energy in the perfect crystal less that at its best place found at the core, each over the same cell without it, so that a positive value means attraction. The defect is defined by the atoms added and removed, and may take any shape. The main value has the Fermi level at the middle of each method's own gap, and on each side the charge that HSE06 makes stable there, among those found. The cores' own bands keep their filling.", "cell": "A periodic cell of 576 atoms, 15.4 Å long along the line, has two straight dislocations of opposite sign, joined by a ribbon of intrinsic stacking fault. Each lies 19 Å from the nearest other, and the cell was strained to cancel its mean stress, except along the line. The two cores are chemically unlike, and can carry opposite charges, which shifts each one's electrostatic potential. One dislocation takes the defect.", "method": "Plane-wave PAW DFT in our DFT code, at 0 K, with no vibrations or spin–orbit coupling. Every run has a cutoff of 330 eV (the middle of its fade, and below the program's default for many elements) and Gaussian smearing of 0.01 eV. r²SCAN relaxed the structures, at its own lattice. The values in HSE06 and a dielectric-dependent r²SCAN hybrid (10.7% exact exchange, which is 1/ε∞ in r²SCAN) are single points on those. Each supercell's energy follows our DFT code's search for lower electronic states, magnetic ones included. The reference is a perfect supercell of 576 atoms with the same length along the line. Forces are under 0.02 eV/Å, at the k-point (¼, ¼, ¼). Charged cells have Kumagai and Oba's correction, with r²SCAN's static permittivity (a mean of 11.4), and the two cells are aligned by the potential at the atoms farthest from the cores. A charge counts only where our own test finds its carriers bound to the defect, and not spread through the cell or along a core. A carrier that only a hybrid's own relaxation would trap is missed.", "search": "At the core the learned potential PET-MAD made 65 relaxations, from unlike sites and from random leaps. At each charge of the main search another learned potential relaxed 45 starts. DFT relaxed 15 structures: the lowest of those and some sites picked for their strain or bonding, and at other charges its own lowest and some with a bond opened. The perfect crystal was searched likewise, with 9 in DFT.", "known_errors": "This kind of calculation missed its small check against measurements. In Si, r²SCAN binds neutral O 44% and neutral B 90% more strongly than measured, and neutral Au 53% more weakly, though measurements average over sites. A weaker check of sites, mostly against images of nitride alloys, passed with 9 of 10: in eight cases in GaN, AlN and diamond (four from one experiment) r²SCAN puts the solute on the observed side of the core, as its size alone would, and in GaN it picks the dislocation that gathers more Al, but not the one that gathers more Mg. Binding energies in other hosts, and the charge levels, are unchecked. In 15 repeats, a cell with 1.8 times the atoms changed r²SCAN's binding by 0.025 eV (3%) on average, and by up to 0.08 eV (20%) for a charged dopant in GaAs. In 5, a longer line changed it by 0.016 eV (1%) on average. In 29 random cases, two searches from different seeds, one twice as wide and neither with exchanges of atoms, gave main values within 0.05 eV in 25. For a vacancy and an interstitial in SiC they differed by 0.6 and 0.7 eV (19 and 66%). In 6 cases the energy at some charge differed by over 0.1 eV, so the other charges and the levels are less sure. On 67 bindings in 14 semiconductors, r²SCAN in VASP differed by 0.024 eV (2%) on average, and at most by 0.18 eV (43%), for Cu in InP. That leaves out five in which VASP ended in another spin state, and those in which it gave no value. In 58 tests of r²SCAN, PBEsol and RPBE on small cells, these settings gave forces within 0.5% of those at 600 eV with the default cores.", "doubts": ["A charged defect's binding here includes the electrostatic potential of a charged line, which depends on the distance to the other core, and in a real crystal on its screening.", "Some of these results are doubtful; see the notes after them."], "charge": {"at_the_core": -2, "in_the_perfect_crystal": -2}, "binding_energy_eV": {"r²SCAN": 1.25, "HSE06": 1.33, "dielectric-dependent r²SCAN hybrid": 1.31}, "agreement": "All find attraction. They span 0.08 eV, or 6% of their mean size.", "by_charge": {"+3": {"r²SCAN at the core": "not calculated", "r²SCAN in the perfect crystal": "leaves holes in a band"}, "+2": {"r²SCAN at the core": "not calculated", "r²SCAN in the perfect crystal": "4 P at 2.27–2.29 Å, 0.0 μB, and metastable, as freeing carriers to a band gains 0.11 eV"}, "+1": {"r²SCAN at the core": "not calculated", "r²SCAN in the perfect crystal": "4 P at 2.27–2.29 Å, 1.0 μB"}, "0": {"r²SCAN at the core": "leaves holes in a band", "r²SCAN in the perfect crystal": "4 P at 2.28 Å, 0.0 μB"}, "−1": {"r²SCAN at the core": "leaves holes in a band", "r²SCAN in the perfect crystal": "4 P at 2.28 Å, 1.0 μB"}, "−2": {"r²SCAN at the core": "4 P at 2.26–2.34 Å, 0.0 μB", "r²SCAN in the perfect crystal": "4 P at 2.26–2.27 Å, 0.0 μB", "binding_eV": {"r²SCAN": 1.25, "HSE06": 1.33}}, "−3": {"r²SCAN at the core": "4 P at 2.25–2.34 Å, 1.0 μB, but not stable while the clean core is neutral, so the core itself may hold these carriers", "r²SCAN in the perfect crystal": "not calculated"}}, "charge_levels": {"about": "Transitions between the charges that count, in eV above the perfect crystal's valence edge, so with no shallow, hydrogen-like ones. HSE06 has only the charges that r²SCAN makes stable, or nearly so, in or near its gap, at the core or in the crystal. The core's are given only within the window in which the clean core stays neutral, as judged by the clean array's bands and by opening a bond to trap two carriers. Here it's narrowed by a deeper trap, which separate runs found by relaxing a guest's charged form without the guest.", "r²SCAN": {"crystal's_gap": 1.85, "in_the_perfect_crystal": {"+1/0": 0.02, "0/−1": 0.19, "−1/−2": 0.63}, "window": [0.45, 0.92], "at_the_core": "none found", "binding_eV_with_the_Fermi_level_at_the_window's_ends": [1.07, 1.25]}, "HSE06": {"crystal's_gap": 2.23, "in_the_perfect_crystal": {"0/−1": 0.22, "−1/−2": 0.8}, "window": [0.52, 1.25], "at_the_core": "none found", "binding_eV_with_the_Fermi_level_at_the_window's_ends": [1.05, 1.33]}}, "structures_in_r²SCAN": {"about": "Of the main states. Atoms are given in Å from the guest, with z along the line, and at the core y normal to {111}. The crystal's nearest neighbours are 2.36 Å apart. A Löwdin charge depends on its basis, and suits only a comparison of the two places.", "clean_core": {"period_ang": 7.71, "in_7.71_ang_of_line": {"rings_of_3_4_5_or_7_atoms": {"5": 4, "7": 8}, "atoms_without_their_four_usual_neighbours": {"P bonded to 3 Ga and 1 P": 4}}, "shortest_and_longest_bonds_ang": {"Ga–P": [2.29, 2.49], "P–P": [2.25, 2.25]}, "least_and_greatest_bond_angle_deg": [93, 133]}, "at_the_core": {"ang_from_the_core's_middle": 0.9, "side": "away from the extra half-plane (stretched)", "clean_site's_Voronoi_volume_percent_over_the_crystal's": 4.0, "clean_site's_neighbours": {"P": 4}, "electron's_potential_energy_at_the_clean_site_over_the_far_atoms'_eV": -0.59, "nearest_atoms": "4 P at 2.26–2.34 Å", "ang_off_its_site": 0.06, "host_atoms_that_moved_over_0.3_bonds": 0, "Lowdin_charge_e": 0.77, "moment_added_to_the_cell_muB": 0.0, "charge_correction_eV": 0.26, "atoms": ["Cu 0.00 0.00 0.00", "P 1.32 -0.89 -1.60", "P -2.06 -0.81 -0.54", "P -0.01 -0.90 2.15", "P 0.65 2.22 -0.39", "Ga -0.42 3.08 1.49", "Ga -3.23 0.01 1.28", "Ga 0.55 -3.18 1.69", "P 3.45 -0.95 -0.82", "P -2.07 -0.95 3.09", "Ga -3.00 0.02 -2.48", "Ga -0.41 3.12 -2.29", "P -2.77 2.36 1.43", "Ga 0.81 -3.15 -2.20", "Ga 1.36 0.02 3.78", "Ga -2.50 -3.10 -0.50", "Ga 1.41 0.03 -3.83"]}, "in_the_perfect_crystal": {"nearest_atoms": "4 P at 2.26–2.27 Å", "ang_off_its_site": 0.0, "host_atoms_that_moved_over_0.3_bonds": 0, "Lowdin_charge_e": 0.78, "moment_added_to_the_cell_muB": 0.0, "charge_correction_eV": 0.27, "atoms": ["Cu 0.00 0.00 0.00", "P 1.07 -0.76 -1.85", "P -2.14 -0.76 0.00", "P 0.00 2.27 0.00", "P 1.07 -0.76 1.85", "Ga -3.31 -0.03 -1.87", "Ga -1.07 3.13 -1.87", "Ga 2.16 3.13 0.00", "Ga -2.23 -3.07 0.00", "Ga -3.31 -0.03 1.87", "Ga -1.07 3.13 1.87", "Ga 0.04 -0.03 -3.80", "Ga 1.12 -3.07 -1.93", "Ga 3.27 -0.03 -1.93", "Ga 1.12 -3.07 1.94", "Ga 3.27 -0.03 1.94", "Ga 0.04 -0.03 3.80"]}}, "notes_on_the_results": {"doubts": ["In r²SCAN the clean cell would itself take up charge at that Fermi level, so the neutral line isn't the true reference there."]}, "run_times": ["r²SCAN relaxation of the host alone in the dipole's cell, with a search for lower electronic states, in our DFT code (576 atoms): 44 s on one H200.", "a search of a defect's sites and shapes, with the learned potential PET-MAD, 2 runs (576 atoms): 205 to 305 s each on 16 vCPUs (AMD EPYC, AMD EPYC 9755).", "r²SCAN relaxation of the defect in the dipole's cell, with a search for lower electronic states, in our DFT code, 15 runs (576 atoms): 61 to 241 s each on one H100.", "relaxations with a learned potential, and not DFT, 11 runs (576 atoms): 2 to 11 s each on one shared H100.", "HSE06 single point of the defect in the dipole's cell, with a search for lower electronic states, in our DFT code, 2 runs (576 atoms): 116 to 119 s each on one H100.", "HSE06 single point of the host alone in the dipole's cell, with a search for lower electronic states, in our DFT code (576 atoms): 79 s on one H200.", "r²SCAN relaxation of carriers that the clean core traps, in the dipole's cell, with a search for lower electronic states, in our DFT code, 2 runs (576 atoms): 50 to 233 s each on one H100.", "HSE06 single point of carriers that the clean core traps, in the dipole's cell, with a search for lower electronic states, in our DFT code (576 atoms): 93 s on one H100.", "dielectric-dependent r²SCAN hybrid single point of the defect in the dipole's cell, with a search for lower electronic states, in our DFT code (576 atoms): 141 s on one H100.", "dielectric-dependent r²SCAN hybrid single point of the host alone in the dipole's cell, with a search for lower electronic states, in our DFT code (576 atoms): 105 s on one H200.", "r²SCAN relaxation of the host alone in the perfect supercell, with a search for lower electronic states, in our DFT code (576 atoms): 35 s on one H200.", "r²SCAN relaxation of the defect in the perfect supercell, with a search for lower electronic states, in our DFT code, 9 runs (576 atoms): 60 to 188 s each on one H100.", "HSE06 single point of the defect in the perfect supercell, with a search for lower electronic states, in our DFT code, 5 runs (576 atoms): 116 to 521 s each on one H100.", "HSE06 single point of the host alone in the perfect supercell, with a search for lower electronic states, in our DFT code (576 atoms): 79 s on one H200.", "dielectric-dependent r²SCAN hybrid single point of the defect in the perfect supercell, with a search for lower electronic states, in our DFT code (576 atoms): 136 s on one H100.", "dielectric-dependent r²SCAN hybrid single point of the host alone in the perfect supercell, with a search for lower electronic states, in our DFT code (576 atoms): 112 s on one H200."]}